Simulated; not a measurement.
{"formula": "BiOS", "space_group": "I4/mmm", "property": "refractive index and optical absorption", "method": {"name": "r²SCAN+rVV10 by independent particles, moved to HSE06's gap, without excitons, local fields, phonons or spin–orbit coupling", "program": "dft", "known_error": "In our tests on 54 crystals with direct gaps over 1.2 eV, it missed the refractive index measured below the gap by 3% on average, while Abbe numbers were about a quarter too high, and absorption near the edge was often only half the measured."}, "notes": ["Local fields, which are strong in a molecule or a molecular ion, would lower the index most along its bonds, and can halve the birefringence. If p, d or f levels of Bi form a band edge, spin–orbit coupling mixes them, which can brighten a weak or forbidden transition, though not one that parity forbids, and can shrink the spread between polarisations.", "The onsets share the error of HSE06's gap. In our tests on 56 compounds of Tl, Pb or Bi, HSE06 without spin–orbit coupling missed the measured gap by 0.5 eV on average, and was usually too wide.", "The remaining notes are on the crystal's structure and ground state.", "Without spin–orbit coupling, the gap in r²SCAN+rVV10 of a compound of Pb, Bi or Po can be far wider than the real one, as it is in PbTe and Bi₂Te₃.", "With spin–orbit coupling a gap in r²SCAN+rVV10 is usually too narrow, so it needn't be nearer the real one than the gap without."], "caution": "Some of these results are doubtful; see the notes after them.", "values": {"refractive_index_at_long_wavelengths": 2.86, "electronic_permittivity": 8.18, "refractive_index_at_589_nm": 3.44, "refractive_index_at_589_nm_by_polarisation": {"across c": 3.62, "along c": 3.08}, "birefringence_at_long_wavelengths": 0.107, "birefringence_at_589_nm": 0.54, "abbe_number": null, "onset_of_direct_absorption_at_1_per_μm_eV": 1.98, "onset_above_band_gap_eV": 0.89, "onset_of_direct_absorption_at_10_per_μm_eV": 2.19, "direct_absorption_at_589_nm_per_μm": 8.0, "efficiency_of_an_ideal_solar_cell_0.5_μm_thick_by_direct_absorption_percent": 10.8}, "structure": {"cell": {"a": 3.915, "c": 14.578}, "sites": [["Bi", "4e", 0, 0, 0.1629], ["O", "4d", 0, 0.5, 0.25], ["S", "4e", 0, 0, 0.4291]], "relaxed_in": "r²SCAN+rVV10", "starting_structure": "a calculated one from the Alexandria database"}, "ground_state": {"method": "r²SCAN+rVV10", "program": "dft", "energy_above_hull_meV_per_atom": 81, "magnetic_order": "none"}, "notes_on_the_results": {"notes": ["Every transition is moved up by 0.58 eV, which makes the least direct gap 1.76 eV, as in HSE06. The band gap in HSE06 is 1.09 eV, and without phonons nothing is absorbed between the two.", "The transition across r²SCAN+rVV10's least direct gap, at Γ, is forbidden or nearly so: its Kane energy 2|p|²/m is under 0.01 eV. The first transition at that point whose mean Kane energy is 1 eV or more lies 1.47 eV higher.", "Some polarisation reaches 1 per μm at 1.98 eV, and at 2.25 eV all of them do, a spread of 0.28 eV. By axis, it is first reached at 1.98 eV across c and 2.25 eV along c.", "Up to 9 eV, the mean ε₂, smoothed, has peaks of 4.5 at 2.9 eV, 13 at 5.0 eV and 12 at 6.2 eV.", "Light of 589 nm lies above the direct gap, so the index there is the real part of a complex one, which we haven't tested and which can change fast with the wavelength. The mean index doesn't rise from 656 nm to 486, where it is 3.26 and 3.19, so it has no Abbe number.", "Sunlight (AM1.5G) offers 44.4 mA/cm² above the band gap of 1.09 eV, of which a film 500 nm thick on a mirror, with no reflection at its front, absorbs 15.2 by direct transitions. With only the radiative loss of a perfect absorber with that gap, a film's efficiency would be 10.8%. With so indirect a gap a real film also absorbs with a phonon's help, as silicon does, and could be far more efficient.", "Spin–orbit coupling, which is left out, narrows the least direct gap by 0.21 eV, and may move the onsets by as much. The absorption at 589 nm could then be much stronger."]}, "run_times": {"this_property": ["HSE06 single point with band energies (6 atoms, 147 k-points, bands at 3 k-points): 12 s on 16 vCPUs (AMD EPYC).", "r²SCAN+rVV10 single point with independent-particle optics, 2 runs (6 atoms, 400 k-points): 11 s (1 k-point for the optics, 9 empty bands) and 94 s (23 empty bands) on 4 vCPUs (AMD EPYC).", "Together these used 10 vCPU-minutes."]}}